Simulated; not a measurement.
{"formula": "In2GaAlTe4", "space_group": "C2", "property": "band gap under pressure", "method": {"name": "r²SCAN+rVV10, from cells of slightly less and more volume with the shape and atoms relaxed, at 0 K", "program": "dft", "known_error": "In our tests of r²SCAN on nine mostly stiff crystals without moments, the gap's dE/d ln V was on average 1.0 eV from the measured one and its dE/dP 7 meV per GPa, though a soft crystal's error per GPa can be many times that."}, "notes": ["The slopes leave out spin–orbit coupling, which can change them.", "The remaining notes are on the crystal's structure and ground state.", "Without spin–orbit coupling, a narrow gap in r²SCAN+rVV10 of a compound of Sb, Te, Hg or Tl can be too wide as well as too narrow."], "caution": "Some of these results are doubtful; see the notes after them.", "structure": {"cell": {"a": 8.89, "b": 10.439, "c": 7.126, "beta": 128.2}, "sites": [["In", "2a", 0, 0, 0], ["In", "2b", 0, 0.2508, 0.5], ["Ga", "2a", 0, 0.4194, 0], ["Al", "2b", 0, 0.6703, 0.5], ["Te", "4c", 0.2071, 0.5295, 0.429], ["Te", "4c", 0.2175, 0.7795, 0.9253]], "relaxed_in": "r²SCAN+rVV10", "starting_structure": "a calculated one from the Alexandria database"}, "values": {"gap_slope_with_pressure_meV_per_GPa": -205, "gap_slope_with_log_volume_eV": 4.62, "least_direct_gap_slope_with_log_volume_eV": 4.68, "hydrostatic_bulk_modulus_GPa": 22.6}, "ground_state": {"method": "r²SCAN+rVV10", "program": "dft", "energy_above_hull_meV_per_atom": 118, "band_gap_eV": 0.53, "band_gap_with_spin_orbit_eV": 0.46, "magnetic_order": "none"}, "notes_on_the_results": {"notes": ["With 2% less and more volume (steps of 0.02 in ln V), and the shape and atoms relaxed, the pressure changes by +0.47 and −0.43 GPa, which is a bulk modulus of 22.6 GPa. Each 1% of volume changes a by 0.60%, b by 0.26% and c by 0.36%, and the angles too.", "The r²SCAN+rVV10 gap changes by −93 meV when squeezed and by +91 meV when stretched, so dE/d ln V is 4.62 eV and dE/dP is −204.6 meV per GPa.", "The least direct gap changes by −93 meV when squeezed and by +94 meV when stretched, so its dE/d ln V is 4.68 eV and its dE/dP is −207.3 meV per GPa.", "In this method a strain lowers the structure's energy, so it is mechanically unstable, and these results are for it with its symmetry kept."]}, "run_times": {"this_property": ["r²SCAN+rVV10 relaxation in a fixed cell, 9 runs (8 atoms, 168 k-points): from 14 s (3 steps) to 69 s (5 steps) on 16 vCPUs, summing to 4.0 min.", "r²SCAN+rVV10 single point with band energies, 3 runs (8 atoms, 90 k-points): from 12 s (bands at 57 k-points) to 15 s (bands at 65 k-points) on 16 vCPUs (AMD EPYC), summing to 40 s.", "Together these used 74 vCPU-minutes."]}}